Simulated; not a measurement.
{"formula": "AgGaCr4S8", "space_group": "F-43m", "property": "surface energy and band edges", "of": {"face": "(1 1 1)", "terminations": ["Ga, with 3 S at 0.77 Å beneath it as cut", "Cr, with Ag at 0.67 Å beneath it as cut"]}, "method": {"name": "r²SCAN on a slab", "program": "dft"}, "notes": ["The cut breaks 6.8 Cr–S (2.48 Å), 2.3 Ag–S (2.43 Å) and 2.3 Ga–S (2.32 Å) bonds per nm², for the two new faces together.", "The slab's two sides differ, so its energy and stress are their means, and any pair of numbers is in the order of the terminations.", "The slab is bare and stoichiometric. A learned potential (PET-OMat) chose its cut.", "The remaining notes are on the crystal's structure and ground state.", "r²SCAN can choose the wrong magnetic order, or give one to a crystal that really has none."], "caution": "Some of these results are doubtful; see the notes after them.", "structure": {"cell": {"a": 10.099}, "sites": [["Ag", "4a", 0, 0, 0], ["Ga", "4c", 0.25, 0.25, 0.25], ["Cr", "16e", 0.6283, 0.6283, 0.6283], ["S", "16e", 0.3829, 0.3829, 0.3829], ["S", "16e", 0.8608, 0.8608, 0.8608]], "relaxed_in": "r²SCAN", "starting_structure": "a calculated one, made by putting other elements into a structure from the Materials Project or the Crystallography Open Database and relaxing it with the learned potential PET-OMat", "slab": {"atoms": 84, "thickness_A": 17.5, "surface_cell": {"a": 7.15, "b": 12.35, "gamma": 90.0}}}, "values": {"mean_surface_energy_J_per_m2": null, "ionisation_energy_eV": null, "electron_affinity_eV": null}, "ground_state": {"method": "r²SCAN", "program": "dft", "energy_above_hull_meV_per_atom": 0, "magnetic_order": "antiferromagnetic"}, "notes_on_the_results": {"notes": ["As cut, the slab has an electric field inside, from a polar cut or from charge that passes between its sides, and it wasn't relaxed. Another termination of this face needn't have one. Such a field tilts a slab's levels, and makes its energy depend on its thickness. So its figures are unreliable, and none is given as a value.", "The remaining notes are on the crystal's structure and ground state.", "In its magnetic order, a distortion strains the crystal by up to 0.2%, which is averaged out in the structure that is given.", "Without a U, the gap in r²SCAN of a compound with moments on an open d shell can be several times too narrow."], "on_the_method": {"known_error": "None applies, since it gives no value."}}, "run_times": {"this_property": ["The learned potential PET-OMat, first guess at the structure, which DFT may not use (28 atoms): 7 s on 4 vCPUs (AMD EPYC).", "The learned potential PET-OMat, screening and relaxations of candidate slabs, 8 runs: from 17 s (at most 96 atoms) to 3.6 min (at most 200 atoms, 1 face) on 16 vCPUs, summing to 18 min.", "r²SCAN single point, 13 runs (spin-polarised): from 32 s (56 atoms, 6 k-points, cell with vacuum) to 6.7 min (84 atoms, 40 k-points, cell with vacuum) on 16 vCPUs (AMD EPYC), summing to 46 min.", "r²SCAN single point, 5 runs (28 atoms, spin-polarised): from 36 s (3×3×3 k-mesh) to 76 s (36 k-points) on 4 vCPUs (AMD EPYC), summing to 5.0 min.", "r²SCAN single point, 4 runs (spin-polarised, cell with vacuum): from 11 min (140 atoms, 30 k-points) to 15 min (140 atoms, 32 k-points) on 32 vCPUs (Intel Xeon), summing to 52 min.", "r²SCAN single point (28 atoms, 448 k-points, spin-polarised): 8.9 min on 4 vCPUs (Intel Xeon Platinum 8259CL).", "r²SCAN single point, 2 runs (28 atoms, spin-polarised): 29 s (60 k-points) and 2.4 min (480 k-points) on 16 vCPUs (AMD EPYC).", "r²SCAN single point (28 atoms, 512 k-points, spin-polarised): 8 s on one H100 GPU.", "r²SCAN relaxation in a fixed cell, 2 runs (spin-polarised, cell with vacuum, 5 steps): 76 s (56 atoms, 6 k-points) and 3.3 min (84 atoms, 12 k-points) on 16 vCPUs (AMD EPYC).", "r²SCAN single point with band energies (84 atoms, 12 k-points, bands at 14 k-points, spin-polarised, cell with vacuum): 2.9 min on 16 vCPUs (AMD EPYC).", "r²SCAN single point with band energies (28 atoms, 18 k-points, bands at 1 k-point, spin-polarised): 32 s on 4 vCPUs (AMD EPYC).", "HSE06 single point with band energies (28 atoms, 18 k-points, bands at 1 k-point, spin-polarised): 69 s on 16 vCPUs (AMD EPYC).", "HSE06 single point (56 atoms, 6 k-points, spin-polarised, cell with vacuum): 7.0 min on 16 vCPUs (AMD EPYC).", "Together these used 51 vCPU-hours and 8 s of an H100.", "These runs were for 7 cuts of its faces together."]}}